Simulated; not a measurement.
{"formula": "HfSb", "space_group": "P2_13", "property": "surface energy and work function", "of": {"face": "(1 1 0)", "termination": "Sb, with HfSb at 0.74 Å beneath it as cut"}, "method": {"name": "r²SCAN on a slab", "program": "dft", "known_error": "In our r²SCAN tests, work functions were 0.2 eV too low on average and up to 0.7 (37 faces of 16 crystals), and five elements' mean surface energies within 21% of measurement; compounds' are untested."}, "notes": ["The surface stress is rough: in our test on one face of a metal, it went from 0.8 to 1.9 N/m with the mesh and the thickness.", "The cut breaks 22.5 Hf–Sb (2.92 to 3.09 Å) and 9.0 Hf–Hf (3.45 Å) bonds per nm², for the two new faces together.", "The slab is bare and stoichiometric. A learned potential (PET-OMat) chose its cut and starting positions, from which r²SCAN relaxed it. A reconstruction may have been missed, and no other thickness was tried.", "The values leave out spin–orbit coupling.", "The remaining notes are on the crystal's structure and ground state.", "A real form can lie above another if it is made at high pressure or temperature. DFT can also misrank two forms, as r²SCAN puts rutile above anatase, and hcp Co above bcc."], "values": {"surface_energy_J_per_m2": 1.21, "work_function_eV": 4.55, "tensile_surface_stress_averaged_over_directions_N_per_m": 2.3, "outer_atoms_move_out_from_slab_middle_A": {"Sb": 0.06}}, "structure": {"cell": {"a": 5.611}, "sites": [["Hf", "4a", 0.1061, 0.1061, 0.1061], ["Sb", "4a", 0.4068, 0.4068, 0.4068]], "relaxed_in": "r²SCAN", "starting_structure": "a calculated one from the Materials Project", "slab": {"atoms": 24, "thickness_A": 11.9, "surface_cell": {"a": 5.61, "b": 7.94, "gamma": 90.0}}}, "ground_state": {"method": "r²SCAN", "program": "dft", "energy_above_hull_meV_per_atom": 12, "magnetic_order": "none"}, "notes_on_the_results": {"notes": ["The remaining notes are on the crystal's structure and ground state.", "The crystal lies 12 meV per atom above another structure of this formula, one from the Materials Project in space group Cmcm."]}, "run_times": {"this_property": ["The learned potential PET-OMat, first guess at the structure, which DFT may not use (8 atoms): 11 s on 4 vCPUs (AMD EPYC).", "The learned potential PET-OMat, screening and relaxations of candidate slabs, 3 runs (at most 112 atoms): from 41 s (1 face) to 2.6 min (8 faces) on 16 vCPUs (AMD EPYC), summing to 4.5 min.", "r²SCAN relaxation in a fixed cell, 4 runs (cell with vacuum): from 35 s (32 atoms, 25 k-points, 6 steps) to 5.8 min (64 atoms, 15 k-points, 6 steps) on 16 vCPUs (AMD EPYC), summing to 8.4 min.", "r²SCAN single point, 4 runs: from 61 s (24 atoms, 100 k-points, cell with vacuum) to 4.2 min (64 atoms, 28 k-points, cell with vacuum) on 16 vCPUs (AMD EPYC), summing to 8.4 min.", "r²SCAN single point, 4 runs: from 42 s (8 atoms, 1,029 k-points) to 2.3 min (32 atoms, 49 k-points, cell with vacuum) on 4 vCPUs, summing to 6.7 min.", "Together these used 6.1 vCPU-hours.", "These runs were for 4 cuts of its faces together."]}}